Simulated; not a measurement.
{"formula": "BaIrF6", "space_group": "R-3", "property": "vacancy", "of": {"defect": "Ba vacancy", "charge": 0}, "method": {"name": "r²SCAN supercell, relaxed in a fixed cell", "program": "dft", "known_error": "In 25 pure metals the vacancy's energy was 0.3 eV from the measured one on average and up to 1.1 eV off, and five vacancies other than O's in compounds with a gap were 0.2 to 1.1 eV too low; no alloy or metallic compound was checked, and of magnetic compounds only two oxides, whose O vacancies were 0.3 and 0.9 eV too high."}, "notes": ["It is in a ferromagnetic supercell of 64 atoms that repeats every 10.0 Å.", "In the compound the chemical potential of Ba is at most its element's, and wherever it is lower, the vacancy costs less by as much.", "Only the neutral defect was calculated, though in a crystal with a gap a charged one may cost less.", "The values leave out spin–orbit coupling.", "The remaining notes are on the crystal's structure and ground state.", "With spin–orbit coupling a gap in r²SCAN is usually too narrow, so it needn't be nearer the real one than the gap without.", "The magnetic orders were compared without spin–orbit coupling, which is strong on Ir, and can change which is lowest.", "r²SCAN can choose the wrong magnetic order, or give one to a crystal that really has none."], "caution": "Some of these results are doubtful; see the notes after them.", "structure": {"cell": {"a": 7.387, "c": 7.267}, "sites": [["Ba", "3a", 0, 0, 0], ["Ir", "3b", 0, 0, 0.5], ["F", "18f", 0.068, 0.2318, 0.6664]], "relaxed_in": "r²SCAN", "starting_structure": "a measured one from the Crystallography Open Database"}, "values": {"formation_energy_with_its_atom_put_in_its_element_eV": 10.47, "the_same_with_no_atom_moved_eV": 11.25, "element_as": "bcc Ba (space group Im-3m)", "change_of_net_moment_muB": 2.0}, "ground_state": {"method": "r²SCAN", "program": "dft", "energy_above_hull_meV_per_atom": 0, "magnetic_order": "ferromagnetic", "kind_of_order_is_decided_in_this_method": false}, "notes_on_the_results": {"notes": ["Relaxing moves the nearest atoms: 12 F by 0.10 Å outwards on average.", "The crystal's gap in r²SCAN is 0.58 eV, and the vacancy leaves 0.6 electrons in it, about 0.1 eV above the valence band, and 2.0 empty states about 0.1 eV above the valence band. Further empty levels lie down to about 0.1 eV under the conduction band, and further filled levels lie up to about 0.1 eV above the valence band.", "Many real oxides, nitrides and halides trap a hole on one or two anions beside a cation's vacancy, and a functional without exact exchange tends to spread it. So such a vacancy's empty levels may lie much deeper in the gap, and nothing here shows that it is a shallow acceptor.", "A learned potential (PET-OMat) gave DFT its first guess, and found no other low minimum by pushing the atoms around this vacancy. Four further starting structures for DFT had a new bond between two of the vacancy's anions. Those gave no clearly lower form.", "The remaining notes are on the crystal's structure and ground state.", "Learned potentials relaxed some other structures of this formula and put them higher, and DFT didn't calculate them, so one may still be lower.", "The magnetic order is undecided, since the lowest states are too close to rank with confidence.", "A distortion to a lower symmetry strains the crystal by up to 2.4% and shifts atoms by up to 0.02 Å, which is averaged out in the structure that is given.", "Without a U, the gap in r²SCAN of a compound with moments on an open d shell can be several times too narrow."]}, "run_times": {"this_property": ["The learned potential PET-OMat, relaxations of a supercell with a vacancy (63 atoms, 1 defect position): 1.7 min on 16 vCPUs (AMD EPYC).", "r²SCAN relaxation in a fixed cell, 6 runs (12 k-points, spin-polarised): from 95 s (63 atoms, 7 steps) to 5.8 min (63 atoms, 16 steps) on 16 vCPUs (AMD EPYC), summing to 21 min.", "r²SCAN single point, 8 runs (spin-polarised): from 19 s (8 atoms, 384 k-points) to 2.7 min (63 atoms, 48 k-points) on 16 vCPUs (AMD EPYC), summing to 9.4 min.", "r²SCAN single point (8 atoms, 96 k-points, spin-polarised): 13 s on 4 vCPUs (AMD EPYC).", "Together these used 8.6 vCPU-hours.", "Its runs, timed or not, include those on the perfect crystal, but not any shared ones behind its element's energy."]}}